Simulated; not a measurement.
{"formula": "Na2SnTeO6", "space_group": "P-31c", "property": "electronic permittivity and Born charges", "method": {"name": "HSE06 perturbation theory, with the ions held, on the structure from r²SCAN", "program": "dft", "known_error": "In our tests of HSE06 on 19 crystals without moments, the electronic permittivity was typically 2% from the measured one, and at worst 35% too low."}, "notes": ["The indices and the reflectance, at normal incidence, hold well below the gap and above the vibrations, and the polarisability is by Clausius and Mossotti's relation. A single permittivity is a mean over directions, and the single index and the reflectance follow from the mean electronic permittivity. The principal indices are listed lowest first, and the birefringence is their spread.", "Tensors have x along a and y in the plane of a and b, and a Born tensor is that of the atom at its site's listed position, with a row for each direction of the field.", "The structure's stability wasn't tested in HSE06.", "The values leave out spin–orbit coupling.", "The remaining notes are on the crystal's structure and ground state.", "The gap in r²SCAN is typically 20 to 30% too narrow, by our tests."], "caution": "Some of these results are doubtful; see the notes after them.", "structure": {"cell": {"a": 5.331, "c": 10.733}, "sites": [["Na", "4f", "1/3", "2/3", 0.5468], ["Sn", "2c", "1/3", "2/3", 0.25], ["Te", "2a", 0, 0, 0.25], ["O", "12i", 0.0396, 0.3171, 0.1459]], "relaxed_in": "r²SCAN", "starting_structure": "a calculated one from the Materials Cloud three-dimensional crystals database, as copied in the data set Massive Atomic Diversity"}, "values": {"electronic_permittivity": 2.98, "refractive_index": 1.73, "principal_refractive_indices": [1.594, 1.787, 1.787], "birefringence": 0.193, "reflectance_below_the_gap": 0.071, "electronic_polarisability_Å3_per_formula_unit": 12.5, "electronic_permittivity_tensor": [[3.2, 0, 0], [0, 3.2, 0], [0, 0, 2.54]], "born_charges_e": [{"site": "Na", "mean": 1.18, "tensor": [[1.09, 0.01, 0], [-0.01, 1.09, 0], [0, 0, 1.36]]}, {"site": "Sn", "mean": 3.64, "tensor": [[4.4, 0, 0], [0, 4.4, 0], [0, 0, 2.12]]}, {"site": "Te", "mean": 4.58, "tensor": [[5.29, 0, 0], [0, 5.29, 0], [0, 0, 3.15]]}, {"site": "O", "mean": -1.76, "tensor": [[-1.41, 0.07, -0.15], [0.06, -2.55, 0.2], [-0.22, 0.15, -1.33]]}]}, "ground_state": {"method": "r²SCAN", "program": "dft", "energy_above_hull_meV_per_atom": 33, "magnetic_order": "none"}, "notes_on_the_results": {"notes": ["Those differ slightly, which adds to the error of any difference between the runs, and can by itself fail a check.", "The field's k-mesh was a little too coarse. So HSE06's response is corrected by two thirds of the change that r²SCAN shows from that mesh to a converged one, since HSE06's electronic permittivity changed by about that share in our tests. Uncorrected, the mean electronic permittivity is 2.96.", "The remaining notes are on the crystal's structure and ground state.", "The crystal lies 33 meV per atom above another structure of this formula, one from our own calculations in space group R3."]}, "run_times": {"this_property": ["HSE06 single point (20 atoms, 12 k-points): 13 s on 16 vCPUs (Intel Xeon).", "HSE06 DFPT permittivity and Born charges with their ground state (20 atoms, 12 k-points): 3.4 min on 16 vCPUs (Intel Xeon).", "r²SCAN DFPT permittivity and Born charges with their ground state (20 atoms, 12 k-points): 94 s on 4 vCPUs (Intel Xeon).", "r²SCAN DFPT permittivity and Born charges with their ground state (20 atoms, 48 k-points, further k-points of its own for the field's response): 15 s on 16 vCPUs (Intel Xeon).", "Together these used 68 vCPU-minutes."]}}